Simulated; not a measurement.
{"formula": "C8H14O12Sr2", "space_group": "P2_1/c", "property": "Bader charges", "method": {"name": "r²SCAN+rVV10, with Bader's analysis of the density", "program": "our DFT code", "known_error": "In our tests on over 100 crystals, our DFT code's and VASP's mean charges of an element differed by 0.01 e in the median, and by about 0.3 e at most, in perchlorates, where our DFT code's match a calculation with all the electrons."}, "notes": ["Sites are numbered by element in the order of the structure's list, and are given only where an element's atoms differ by 0.05 e or more.", "A Bader charge is not an oxidation state: in a salt it's usually smaller, and in an alloy it also counts how the atoms share the space.", "Our own script averages the atoms' charges, and gives any maximum of the density on a bond between two like atoms of a non-metal or metalloid to those atoms.", "The remaining notes are on the crystal's structure and ground state.", "The gap in r²SCAN+rVV10 is typically 20 to 30% too narrow, by our tests."], "values": {"mean_charges_e": {"Sr": 1.7, "H": 0.38, "C": 0.85, "O": -1.3}, "charges_of_unlike_sites_e": {"H1": 0.03, "H2": 0.05, "H3": 0.62, "H4": 0.07, "H5": 0.64, "H6": 0.64, "H7": 0.62, "C1": 1.7, "C2": 0.04, "C3": -0.03, "C4": 1.71}, "mean_basin_volumes_Å3": {"Sr": 16.5, "H": 3.7, "C": 6.2, "O": 16.6}}, "structure": {"cell": {"a": 8.65, "b": 7.818, "c": 12.56, "beta": 127.55}, "sites": [["Sr", "4e", 0.1131, 0.0436, 0.3925], ["H", "4e", 0.0179, 0.573, 0.6196], ["H", "4e", 0.302, 0.6285, 0.609], ["H", "4e", 0.2901, 0.673, 0.3041], ["H", "4e", 0.3349, 0.0933, 0.1156], ["H", "4e", 0.3234, 0.5457, 0.2232], ["H", "4e", 0.3438, 0.1206, 0.8908], ["H", "4e", 0.4785, 0.2355, 0.5005], ["C", "4e", 0.0251, 0.1967, 0.0991], ["C", "4e", 0.0628, 0.016, 0.076], ["C", "4e", 0.2807, 0.5086, 0.6444], ["C", "4e", 0.4096, 0.5274, 0.7963], ["O", "4e", 0.015, 0.7208, 0.3208], ["O", "4e", 0.0305, 0.1835, 0.5342], ["O", "4e", 0.265, 0.5559, 0.2706], ["O", "4e", 0.3367, 0.5959, 0.848], ["O", "4e", 0.3481, 0.2161, 0.9427], ["O", "4e", 0.4145, 0.5179, 0.137]], "relaxed_in": "r²SCAN+rVV10", "starting_structure": "a measured one from the Crystallography Open Database"}, "ground_state": {"method": "r²SCAN+rVV10", "program": "our DFT code", "energy_above_hull_meV_per_atom": 71, "magnetic_order": "none"}, "run_times": {"this_property": ["Our DFT code, r²SCAN+rVV10 single point with Bader charges (72 atoms, 60 k-points): 37 s on 16 vCPUs (AMD EPYC)."]}}